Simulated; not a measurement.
{"formula": "BaCdSiSe4", "space_group": "Ama2", "property": "band gap", "method": {"name": "HSE06, without phonons or spin–orbit coupling, but for the values that name the coupling", "program": "dft", "known_error": "In our tests on 150 semiconductors to which it gave 1 to 4 eV, HSE06 missed the measured gap by 0.3 eV on average, and was up to about 1 eV too narrow in ionic ones."}, "notes": ["Coordinates of k are in the reciprocal axes of the conventional cell."], "structure": {"cell": {"a": 11.211, "b": 10.898, "c": 6.676}, "sites": [["Ba", "4a", 0, 0, 0], ["Cd", "4b", 0.25, 0.1662, 0.4265], ["Si", "4b", 0.25, 0.2824, 0.9833], ["Se", "4b", 0.25, 0.1043, 0.7986], ["Se", "4b", 0.25, 0.4359, 0.7568], ["Se", "8c", 0.0862, 0.2745, 0.1873]], "relaxed_in": "r²SCAN+rVV10", "starting_structure": "a calculated one, made by putting other elements into a structure from the Materials Project or the Crystallography Open Database and relaxing it with the learned potential PET-OMat"}, "values": {"band_gap_eV": 3.04, "gap_type": "direct", "valence_top_at": "zone-boundary point k = (0, 1, 0)", "conduction_bottom_at": "zone-boundary point k = (0, 1, 0)", "least_direct_gap_eV": 3.04, "band_gap_with_spin_orbit_eV": 3.01}, "ground_state": {"method": "r²SCAN+rVV10", "program": "dft", "energy_above_hull_meV_per_atom": 0, "band_gap_eV": 2.52, "magnetic_order": "none"}, "notes_on_the_results": {"notes": ["The gap with spin–orbit coupling is HSE06's, less the 0.03 eV that the coupling takes from the gap in r²SCAN on this structure."]}, "run_times": {"this_property": ["HSE06 single point with band energies (14 atoms, 32 k-points, bands at 1 k-point): 16 s on 16 vCPUs (AMD EPYC).", "r²SCAN single point, 2 runs (14 atoms): 16 s (24 k-points) and 40 s (108 k-points) on 4 vCPUs (Intel Xeon).", "r²SCAN single point with band energies (14 atoms, 24 k-points, bands at 54 k-points): 8 s on 16 vCPUs (AMD EPYC).", "r²SCAN single point with band energies (14 atoms, 24 k-points, bands at 4 k-points): 32 s on 4 vCPUs (Intel Xeon).", "r²SCAN+SOC single point with band energies (14 atoms, 24 k-points, with a search for the band edges over many further k-points): 57 s on 16 vCPUs (AMD EPYC).", "Together these used 27 vCPU-minutes.", "Of these, the runs added for a study of the band edges with spin–orbit coupling (methods run: r²SCAN, r²SCAN+SOC) used 23 vCPU-minutes.", "A calculation may also rest on runs that weren't added for it."]}}